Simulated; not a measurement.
{"material": "amorphous SiO₂/largely crystalline HfO₂ with an oxide layer of 50% Cs and 50% Gd", "family": "dipole layers between amorphous silica and largely crystalline hafnia", "design": {"dopant": "Gd", "codopant": "Cs", "share": 50}, "added_cations_1e14_per_cm2": {"Cs": 3.63, "Gd": 3.63}, "method": "Learned potentials made this structure. NEP89 quenched the two films, and PET-MAD relaxed them, and then, with every mass set to 25 u, melted the middle of the stack at 5000 K, held it at 3200 K for 4.5 ps, cooled it to 1400 K in 9 ps and then to 100 K, and relaxed it. r²SCAN in VASP at 420 eV (PAW, Γ point, dipole correction) then relaxed it for up to 12 steps, towards 0.12 eV/Å. Atoms tagged 0 stayed where the potentials put them, and those tagged 2 moved as one body. A threshold shift is the vacuum step of a blank, which is the same stack with a layer of HfO₂, less this stack's. The learned potential is poor for open 4f shells, so it melted Y in place of Gd, and only the DFT relaxation tells the two apart. There Gd is trivalent, with its 4f electrons held in the core, so their levels are left out of the gap. Our DFT code has no PAW file of Eu, Gd or Yb with 4f in the core, so VASP calculated these cells. The undoped ones are our DFT code's.", "check_against_measurements": "This method missed its check: for six elements, differences between mean shifts were 0.32 V off, where 0.25 was allowed and predicting no change gives 0.44. That supports a large change's direction, and not its size. The other quantities are unchecked. No measured shift was compared for Cs. Measured with Gd alone, in other stacks: about −0.35 V from a cap of unknown dose, though +0.11 V without the gate's silicon overlayer (Caraveo-Frescas et al., Applied Physics Letters, 2012).", "limits": "There is no silicon channel, gate metal or fixed charge, and the layer was put at the interface by hand. The potentials have no explicit long-range electrostatics. PET-MAD's energies favour large dipoles more than r²SCAN's do, so it probably exaggerates differences between layers. The slab's free faces can set its gap. The melt's height is fixed by an assumed volume for each oxide, which the added thickness mostly repeats.", "note": "This is one small glass. Its step scatters from glass to glass by 0.6 to 1.2 V, depending on the layer, so only the mean of many is a prediction. A state's shares are of its weight inside VASP's PAW spheres, and another division would give other shares.", "zero_of_the_shifts": "The blank only adds HfO₂ to HfO₂, which should shift nothing, yet its vacuum step lies 0.26 ± 0.05 V from that of the stack with no layer, for an unknown cause. So the zero of these shifts is unsure by about that much, and those from the blank were mostly more negative than the measured ones.", "threshold_shift_of_all_cells_V": {"mean": -1.103, "standard_error": 0.09, "cells": 126, "mean_from_the_stack_with_no_layer": -0.842}, "r2SCAN": {"vacuum_step_hafnia_less_silica_eV": -0.321, "slab_gap_eV": 4.296, "highest_filled_state_shares": {"O": 0.89, "Si": 0.0, "Hf": 0.07, "Gd": 0.04, "Cs": 0.0}, "lowest_empty_state_shares": {"O": 0.27, "Si": 0.1, "Hf": 0.02, "Gd": 0.59, "Cs": 0.03}, "threshold_shift_V": -1.585, "largest_force_left_eV_per_angstrom": 0.083, "dopants": {"Cs": {"effective_coordination_number": 6.78, "oxygen_bond_angstrom": 3.163, "share_of_its_oxygens_on_Si": 0.59, "share_of_its_oxygens_on_Hf": 0.56}, "Gd": {"effective_coordination_number": 4.99, "oxygen_bond_angstrom": 2.254, "share_of_its_oxygens_on_Si": 0.57, "share_of_its_oxygens_on_Hf": 0.57}}, "Si_O_Si_bridges": 42, "oxygens_on_one_Si": 12, "O_O_bonds": 0}, "structure_from_the_learned_potentials": {"cell_angstrom": [10.5, 10.5, 30.0], "elements": "O O O O O Si O Si O O O O Si O Si O Si O Si O O O O Si O Si Si Si O Si O O O Si O Si Si O Si Si O O Si O O Si O Si O O O O O O O Si Si O O O O Si O O O O O O Si O O Si O Hf O O O O Hf Hf O O Hf O O Hf O O Hf O Hf O O O O O Hf O Hf O O O O O O O Hf O O O Hf Hf Hf O O Hf O Hf Hf O O O Hf Hf Hf O O O O O O Hf Hf Hf O O Hf O O O O O O Hf O O O Gd O Gd Cs O O Gd Gd Cs Cs O O Cs", "tags": "0001011101010110011000000001011011100000001011011100110001011111101111011222212112112211212122221211222212212112211212122211112221121112111112121111111111111111", "positions_angstrom": [[1.98, 3.914, 7.969], [7.871, 2.614, 8.087], [5.545, 5.747, 6.591], [5.275, 8.413, 10.535], [4.013, 0.08, 6.011], [1.027, 1.974, 11.949], [5.955, 4.966, 10.826], [2.118, 4.716, 11.233], [9.98, 6.447, 5.21], [7.117, 6.611, 14.739], [4.756, 4.007, 8.359], [6.912, 0.904, 11.389], [0.583, 4.335, 8.699], [7.394, 9.542, 9.61], [4.085, 9.157, 11.374], [0.914, 9.46, 8.949], [7.845, 2.907, 6.472], [1.975, 3.304, 12.032], [2.003, 0.038, 9.563], [8.814, 4.104, 5.951], [8.344, 1.584, 5.637], [6.611, 7.559, 8.268], [1.002, 4.284, 5.556], [5.262, 9.753, 6.627], [1.362, 9.98, 6.435], [8.335, 0.04, 6.159], [10.143, 5.045, 6.05], [7.31, 6.77, 16.332], [5.351, 8.254, 6.004], [7.054, 2.13, 14.129], [10.026, 2.665, 12.105], [2.798, 0.661, 8.263], [7.652, 3.371, 13.17], [8.075, 10.478, 10.765], [1.096, 0.966, 13.175], [9.176, 7.733, 5.848], [5.084, 4.227, 6.789], [10.095, 8.07, 7.145], [2.203, 3.553, 6.381], [0.196, 9.522, 7.5], [6.27, 3.27, 6.222], [4.989, 9.603, 8.214], [5.45, 1.429, 11.815], [9.394, 0.018, 7.414], [9.024, 0.986, 9.93], [4.896, 4.054, 10.04], [2.123, 1.965, 6.076], [3.219, 6.725, 13.225], [8.933, 9.636, 11.805], [3.434, 4.676, 10.364], [6.756, 10.362, 6.498], [8.835, 9.25, 5.23], [3.696, 8.113, 12.509], [4.513, 0.109, 11.937], [10.26, 2.956, 8.872], [2.582, 0.539, 6.664], [6.294, 7.138, 6.721], [2.865, 9.469, 10.39], [7.734, 7.048, 6.04], [5.582, 1.956, 13.365], [8.227, 3.447, 10.497], [8.798, 3.723, 11.996], [8.015, 0.878, 14.132], [2.116, 5.965, 12.252], [1.389, 1.189, 10.535], [10.331, 5.324, 7.652], [4.936, 2.518, 10.719], [0.874, 4.958, 10.165], [8.818, 2.466, 9.366], [8.856, 5.29, 12.27], [3.7, 4.014, 5.973], [6.043, 8.793, 9.169], [8.778, 2.309, 21.062], [1.806, 7.319, 23.263], [5.304, 0.636, 24.79], [0.056, 0.95, 22.964], [5.303, 3.444, 24.728], [0.191, 7.886, 18.792], [8.807, 2.069, 23.258], [6.879, 8.947, 20.731], [7.635, 0.013, 20.005], [1.804, 0.637, 24.786], [3.427, 3.377, 20.54], [0.116, 5.224, 19.051], [5.308, 8.697, 24.737], [5.307, 7.32, 23.267], [2.281, 5.793, 17.305], [2.058, 9.998, 20.503], [3.557, 9.985, 24.362], [1.801, 7.458, 21.075], [0.058, 9.987, 24.36], [6.536, 4.932, 19.212], [3.556, 0.951, 22.97], [8.807, 5.884, 24.788], [5.302, 5.883, 24.79], [7.06, 8.728, 22.785], [1.571, 1.05, 19.276], [0.056, 6.203, 22.968], [8.834, 1.226, 19.098], [5.25, 7.351, 21.128], [1.805, 5.883, 24.784], [3.556, 6.204, 22.968], [1.802, 3.444, 24.723], [7.056, 6.204, 22.975], [3.572, 7.686, 18.974], [3.55, 3.473, 22.773], [0.054, 4.733, 24.353], [1.309, 0.028, 17.561], [0.056, 8.724, 22.782], [8.715, 4.857, 20.728], [0.009, 3.807, 20.576], [3.552, 4.733, 24.354], [5.305, 2.069, 23.261], [5.763, 6.924, 17.028], [6.843, 2.679, 15.621], [7.057, 9.986, 24.366], [5.315, 2.726, 21.099], [1.805, 2.068, 23.254], [5.292, 6.542, 19.171], [1.809, 8.695, 24.732], [8.805, 3.445, 24.727], [0.051, 3.474, 22.77], [6.602, 3.804, 17.267], [1.956, 6.109, 19.195], [0.222, 8.756, 20.653], [7.276, 2.546, 18.742], [7.054, 3.478, 22.775], [7.056, 0.954, 22.977], [8.808, 8.696, 24.74], [0.047, 2.452, 19.024], [3.188, 2.172, 18.96], [7.054, 4.734, 24.359], [7.156, 3.535, 20.626], [3.588, 8.78, 20.682], [6.951, 7.72, 19.201], [8.811, 0.638, 24.787], [10.215, 9.333, 17.205], [1.717, 2.218, 21.139], [1.811, 4.703, 20.762], [10.244, 10.448, 19.799], [7.882, 5.314, 16.936], [3.565, 8.727, 22.78], [8.898, 7.832, 21.041], [8.807, 7.323, 23.268], [8.455, 7.759, 16.938], [5.129, 9.899, 20.396], [8.876, 0.253, 17.365], [9.795, 10.334, 13.699], [4.496, 5.761, 13.566], [3.926, 6.022, 16.024], [9.399, 7.199, 10.142], [4.814, 4.183, 16.745], [2.563, 7.04, 14.632], [8.804, 6.418, 19.061], [6.583, 5.494, 12.886], [5.918, 10.171, 17.337], [10.434, 5.971, 15.021], [3.874, 5.122, 19.558], [10.402, 9.117, 15.301], [2.832, 2.026, 15.694]]}, "structure_after_r2SCAN": {"cell_angstrom": [10.5, 10.5, 30.0], "elements": "O O O O O Si O Si O O O O Si O Si O Si O Si O O O O Si O Si Si Si O Si O O O Si O Si Si O Si Si O O Si O O Si O Si O O O O O O O Si Si O O O O Si O O O O O O Si O O Si O Hf O O O O Hf Hf O O Hf O O Hf O O Hf O Hf O O O O O Hf O Hf O O O O O O O Hf O O O Hf Hf Hf O O Hf O Hf Hf O O O Hf Hf Hf O O O O O O Hf Hf Hf O O Hf O O O O O O Hf O O O Gd O Gd Cs O O Gd Gd Cs Cs O O Cs", "tags": "0001011101010110011000000001011011100000001011011100110001011111101111011222212112112211212122221211222212212112211212122211112221121112111112121111111111111111", "positions_angstrom": [[1.98, 3.914, 7.969], [7.871, 2.614, 8.087], [5.545, 5.747, 6.591], [5.29, 8.443, 10.544], [4.013, 0.08, 6.011], [1.014, 2.026, 11.934], [5.925, 5.003, 10.772], [2.094, 4.765, 11.209], [9.98, 6.447, 5.21], [6.983, 6.783, 14.611], [4.756, 4.007, 8.359], [6.854, 0.937, 11.287], [0.583, 4.335, 8.699], [7.402, 9.562, 9.559], [4.084, 9.189, 11.364], [0.914, 9.46, 8.949], [7.845, 2.907, 6.472], [1.977, 3.351, 12.006], [1.994, 0.053, 9.567], [8.814, 4.104, 5.951], [8.344, 1.584, 5.637], [6.611, 7.559, 8.268], [1.002, 4.284, 5.556], [5.262, 9.753, 6.627], [1.362, 9.98, 6.435], [8.335, 0.04, 6.159], [10.143, 5.045, 6.05], [7.069, 6.834, 16.215], [5.351, 8.254, 6.004], [7.02, 2.184, 14.047], [10.032, 2.756, 12.052], [2.798, 0.661, 8.263], [7.646, 3.419, 13.115], [8.042, 10.497, 10.736], [1.064, 1.028, 13.169], [9.176, 7.733, 5.848], [5.084, 4.227, 6.789], [10.095, 8.07, 7.145], [2.203, 3.553, 6.381], [0.196, 9.522, 7.5], [6.27, 3.27, 6.222], [4.989, 9.603, 8.214], [5.41, 1.469, 11.756], [9.394, 0.018, 7.414], [9.025, 1.006, 9.943], [4.855, 4.086, 10.018], [2.123, 1.965, 6.076], [3.116, 6.79, 13.184], [8.858, 9.631, 11.788], [3.41, 4.748, 10.336], [6.756, 10.362, 6.498], [8.835, 9.25, 5.23], [3.675, 8.164, 12.504], [4.488, 0.146, 11.923], [10.26, 2.956, 8.872], [2.582, 0.539, 6.664], [6.294, 7.138, 6.721], [2.869, 9.482, 10.371], [7.734, 7.048, 6.04], [5.552, 2.04, 13.28], [8.212, 3.489, 10.464], [8.785, 3.796, 11.956], [7.941, 0.908, 14.025], [2.039, 6.051, 12.173], [1.391, 1.212, 10.532], [10.331, 5.324, 7.652], [4.869, 2.548, 10.671], [0.843, 4.979, 10.15], [8.815, 2.481, 9.369], [8.82, 5.362, 12.225], [3.7, 4.014, 5.973], [6.049, 8.799, 9.166], [8.429, 2.186, 20.842], [1.458, 7.232, 23.038], [4.955, 0.549, 24.566], [-0.293, 0.863, 22.74], [4.954, 3.356, 24.504], [-0.075, 7.778, 18.636], [8.458, 1.982, 23.033], [6.523, 8.926, 20.518], [7.257, -0.09, 19.621], [1.455, 0.55, 24.561], [3.096, 3.292, 20.34], [-0.221, 5.114, 18.894], [4.959, 8.61, 24.512], [4.958, 7.233, 23.043], [1.877, 5.625, 17.15], [1.7, 9.896, 20.298], [3.208, 9.898, 24.138], [1.468, 7.369, 20.874], [-0.291, 9.9, 24.136], [6.252, 4.9, 19.059], [3.207, 0.864, 22.746], [8.458, 5.797, 24.563], [4.952, 5.796, 24.566], [6.711, 8.641, 22.561], [1.238, 0.969, 19.096], [-0.293, 6.116, 22.744], [8.513, 1.158, 18.842], [4.883, 7.27, 20.927], [1.456, 5.796, 24.559], [3.207, 6.116, 22.743], [1.454, 3.357, 24.499], [6.706, 6.117, 22.751], [3.245, 7.574, 18.746], [3.2, 3.386, 22.549], [-0.296, 4.646, 24.128], [1.045, -0.066, 17.41], [-0.293, 8.637, 22.558], [8.396, 4.734, 20.582], [-0.319, 3.696, 20.384], [3.203, 4.646, 24.13], [4.956, 1.982, 23.037], [5.511, 6.912, 16.869], [6.792, 2.758, 15.519], [6.708, 9.899, 24.142], [4.981, 2.65, 20.871], [1.456, 1.981, 23.03], [4.964, 6.472, 19.034], [1.46, 8.608, 24.507], [8.456, 3.358, 24.502], [-0.298, 3.387, 22.545], [6.371, 3.843, 17.126], [1.601, 6.001, 19.036], [-0.105, 8.688, 20.458], [7.001, 2.523, 18.531], [6.705, 3.39, 22.551], [6.707, 0.867, 22.752], [8.459, 8.609, 24.515], [-0.273, 2.358, 18.824], [2.832, 2.108, 18.762], [6.705, 4.647, 24.135], [6.833, 3.437, 20.433], [3.229, 8.682, 20.469], [6.58, 7.67, 19.043], [8.462, 0.55, 24.563], [9.927, 9.253, 17.094], [1.377, 2.126, 20.934], [1.481, 4.598, 20.568], [9.882, 10.341, 19.553], [7.627, 5.361, 16.781], [3.216, 8.64, 22.556], [8.554, 7.783, 20.84], [8.458, 7.236, 23.044], [8.17, 7.833, 16.874], [4.758, 9.825, 20.26], [8.664, 0.261, 17.092], [9.751, 10.333, 13.685], [4.348, 5.783, 13.538], [3.6, 6.034, 16.006], [9.404, 7.227, 10.146], [4.59, 4.148, 16.562], [2.385, 7.143, 14.545], [8.465, 6.343, 18.954], [6.479, 5.528, 12.863], [5.669, 10.136, 17.021], [10.239, 5.934, 14.979], [3.555, 5.032, 19.37], [10.216, 8.957, 15.222], [2.541, 2.108, 15.683]]}, "run_times": ["melt and quench of 2 cells with the learned potential PET-MAD, 64 runs (160 atoms): 2,176 to 5,678 s each on 4 vCPUs (AMD EPYC, Intel Xeon).", "r²SCAN relaxation in VASP, 126 runs (160 atoms): 1,190 to 7,216 s each on 16 vCPUs (AMD EPYC, Intel Xeon).", "HSE06 single point in VASP, 4 runs (160 atoms): 1,273 to 1,780 s each on 16 vCPUs (AMD EPYC, Intel Xeon)."]}